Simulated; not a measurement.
{"formula": "LaAmI4", "space_group": "C2/c", "property": "relaxed structure and formation energy", "method": {"name": "r²SCAN+rVV10", "program": "dft", "known_error": "On compounds of Pa to Cm in our tests, with or without rVV10, it missed over 50 measured formation enthalpies by 0.07 to 0.08 eV per atom and 147 volumes by 2.2% on average."}, "notes": ["DFT took every step of the relaxation. No distortion of lower symmetry was looked for, except any that an order of spins or orbitals brings, so the crystal may be unstable against one.", "The values with spin–orbit coupling rest on a further run, with no atom moved and the spins started along c. All the others leave it out. With Pa to Cm we haven't tested the coupling's effect on the formation energy against measurement, and it can differ much between functionals and between programs.", "The hull is built from a list of measured and predicted phases of these elements, in the same method. Most of those were relaxed by a learned potential and then loosely by DFT, which in a few left the potential's cell as it was.", "In our tests the cohesive energies of Th to Cm missed by up to 1 eV per atom.", "The density takes Am's mass number as 243.", "A label such as I1 counts that element's sites, in the structure's order.", "Our list of phases has no other structure of this formula, so none was compared.", "Nearly all the compounds of Am from which the hull is built are copies of like elements' compounds, so a missing competing phase is likelier than usual.", "In our tests against measurement, r²SCAN bound trivalent americium too weakly, by about 0.8 eV for each Am atom, and tetravalent by 0.4. So it can make americium divalent where it really isn't.", "Americium has no stable isotope, so this crystal is radioactive.", "Its gap is called direct or indirect in the zone of the magnetic cell, which is twice as large as the crystal's primitive cell and folds its bands. r²SCAN puts the filled 5f levels of americium too high and the empty ones too low, so the real gap may be much wider than r²SCAN's, as it was by 1.5 to 2 eV in our tests of three dioxides.", "Its band edges weren't searched for again with spin–orbit coupling, so its gap with that may be too wide. Its two gaps alone don't show whether spin–orbit coupling has inverted the bands.", "r²SCAN+rVV10 can choose the wrong magnetic order, or give one to a crystal that really has none."], "structure": {"cell": {"a": 10.172, "b": 14.69, "c": 7.461, "beta": 125.39}, "sites": [["La", "4e", 0, 0.0002, 0.25], ["Am", "4e", 0, 0.634, 0.25], ["I", "8f", 0.1249, 0.1811, 0.0924], ["I", "8f", 0.1903, 0.4378, 0.2591]], "relaxed_in": "r²SCAN+rVV10", "before_relaxation": {"source": "a guess, made by putting other elements into another crystal's structure, with its cell estimated from like compounds, by learned potentials and a fit to DFT's volumes", "space_group": "C2/c", "cell": {"a": 10.184, "b": 14.718, "c": 7.441, "beta": 124.78}, "sites": [["La", "4e", 0, 0.002, 0.25], ["Am", "4e", 0, 0.6338, 0.25], ["I", "8f", 0.1223, 0.1785, 0.0847], ["I", "8f", 0.1924, 0.4393, 0.2585]]}}, "values": {"formation_energy_eV_per_atom": -1.642, "energy_above_hull_meV_per_atom": 0, "cohesive_energy_eV_per_atom": 3.75, "band_gap_eV": 0.41, "gap_is_direct": true, "least_direct_gap_eV": 0.41, "density_g_per_cm3": 6.5, "volume_Å3_per_atom": 37.87, "magnetic_order": "antiferromagnetic", "kind_of_order_is_decided_in_this_method": true, "net_moment_μB_per_formula_unit": 0.0, "formation_energy_with_spin_orbit_eV_per_atom": -1.584, "band_gap_with_spin_orbit_eV": 0.41, "dimensions_of_bonding": 3, "is_polar": false, "nearest_neighbours_Å": {"Am–I": 3.28, "La–I": 3.29}, "neighbours": {"La": "8 I at 3.29 to 3.43 Å and 2 La at 3.73 Å [LaI₈ square antiprism]", "Am": "8 I at 3.28 to 3.45 Å", "I1": "2 Am at 3.35 and 3.43 Å and 2 La at 3.39 and 3.43 Å", "I2": "2 Am at 3.28 and 3.45 Å and 2 La at 3.29 and 3.32 Å"}, "lowest_mixture_of_other_formulas": [{"formula": "AmI2", "space_group": "Pnma", "share_of_atoms": 0.5, "formation_energy_eV_per_atom": -1.626, "structure_is_by_analogy": true}, {"formula": "LaI2", "space_group": "P6_3/mmc", "share_of_atoms": 0.5, "formation_energy_eV_per_atom": -1.654, "structure_is_by_analogy": true}], "energy_above_that_mixture_meV_per_atom": -2}, "notes_on_the_results": {"notes": ["Through its 8 I, La shares faces with 2 La and 2 Am, edges with 3 Am, and corners with 4 Am. Through its 8 I, Am shares faces with 2 La, edges with 3 La and 4 Am, and corners with 4 La.", "The formation energy is relative to double hcp La, double hcp Am (antiferromagnetic in r²SCAN+rVV10, unlike the real metal) and solid I₂.", "The AmI₂ in the mixture lies 5 meV per atom below a measured form, which is in space group P2_1/c (COD 4031505).", "The LaI₂ in the mixture lies 9 meV per atom below a measured form, which is in space group I4/mmm (COD 1529708).", "The relaxed crystal is itself among the listed phases, one built by analogy with a form of LaEuI₄."]}, "run_times": {"relaxation_and_ground_state": ["r²SCAN+rVV10 single point (12 atoms, 3×3×3 k-mesh, spin-polarised): 2.9 min on 4 vCPUs (Intel Xeon).", "r²SCAN+rVV10 single point, 13 runs (spin-polarised): from 29 s (12 atoms, 40 k-points, light settings) to 2.3 min (24 atoms, 24 k-points, light settings) on 16 vCPUs, summing to 14 min.", "r²SCAN+rVV10 single point (24 atoms, 60 k-points, spin-polarised): 18 min on 32 vCPUs (Intel Xeon).", "r²SCAN+rVV10 relaxation, 4 runs (spin-polarised): from 2.3 min (12 atoms, 224 k-points, 2 steps) to 32 min (24 atoms, 126 k-points, 4 steps) on 16 vCPUs, summing to 43 min.", "r²SCAN+rVV10 relaxation (24 atoms, 60 k-points, spin-polarised, 4 steps): 48 min on 32 vCPUs (Intel Xeon).", "r²SCAN+rVV10 single point with band energies, 4 runs (24 atoms, spin-polarised): from 5.0 min (18 k-points, bands at 12 k-points) to 28 min (126 k-points, bands at 17 k-points) on 16 vCPUs, summing to 77 min.", "r²SCAN+rVV10+SOC single point with band energies (24 atoms, 18 k-points, bands at 12 k-points): 32 min on 16 vCPUs (Intel Xeon).", "Together these used 79 vCPU-hours."]}}